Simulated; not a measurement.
{"formula": "Li2ZnSnSe4", "space_group": "Pc", "property": "relaxed structure and ground state", "method": {"name": "AM05", "program": "VASP 6.6.1", "in_general": "The crystal is relaxed with density functional theory in VASP, a plane-wave PAW code, using AM05, a GGA functional, with spin. DFT starts from a learned potential's guess (PET-MAD or PET-OMat) where that lies near the starting structure, and from the starting structure too where the guess goes far. A few collinear magnetic orders are tried wherever a moment survives, and the relaxation keeps the starting symmetry unless such an order lowers it. All this is at 0 K, for perfectly ordered crystals, without zero-point energy, spin–orbit coupling, a Hubbard U or long-range dispersion forces. VASP gives the energies, forces and stresses, and our own optimiser moves the atoms and the cell, with the stress corrected for the finite cutoff."}, "values": {"volume_Å3_per_atom": 24.9, "density_g_per_cm3": 4.28, "formation_energy_eV_per_atom": -0.788, "band_gap_eV": 1.62, "least_direct_gap_eV": 1.62, "magnetic_order": "none"}, "structure": {"cell": {"a": 6.727, "b": 7.062, "c": 10.747, "beta": 128.71}, "sites": [["Li", "2a", 0, 0.1583, 0], ["Li", "2a", 0.2542, 0.3356, 0.756], ["Zn", "2a", 0.7473, 0.324, 0.251], ["Sn", "2a", 0.4996, 0.1735, 0.5031], ["Se", "2a", 0.1157, 0.1845, 0.4983], ["Se", "2a", 0.3826, 0.3269, 0.2515], ["Se", "2a", 0.6277, 0.1676, 0.0097], ["Se", "2a", 0.8681, 0.3469, 0.751]], "relaxed_in": "AM05", "starting_structure": "a measured one from the Crystallography Open Database", "before_relaxation": {"space_group": "Pc", "cell": {"a": 6.685, "b": 7.03, "c": 10.671, "beta": 128.74}, "sites": [["Li", "2a", 0, 0.159, 0], ["Li", "2a", 0.262, 0.3307, 0.766], ["Zn", "2a", 0.7396, 0.3249, 0.248], ["Sn", "2a", 0.4905, 0.1733, 0.4991], ["Se", "2a", 0.1115, 0.1819, 0.4969], ["Se", "2a", 0.3713, 0.329, 0.2493], ["Se", "2a", 0.6181, 0.165, 0.0036], ["Se", "2a", 0.8616, 0.343, 0.7473]]}}, "measured": ["Measured at an unlisted temperature: a = 6.685 Å, b = 7.030 Å, c = 10.671 Å and β = 128.74° (Zhang et al., Dalton Transactions, 2015; COD 7035178). The relaxed volume is 1.9% larger. In the measured cell, the relaxed fractional coordinates put every atom within 0.11 Å of its measured place."], "notes_on_the_results": {"notes": ["Relaxed Li₂ZnSnSe₄: space group Pc, 16 atoms in the primitive cell, 24.90 Å³ per atom, 4.28 g/cm³", "Neighbours: Li1 and Li2 have 4 Se at 2.54 to 2.60 Å [LiSe₄ tetrahedron, angles 106 to 114°]. Zn has 4 Se (1 at 2.44, 1 at 2.45 and 2 at 2.46 Å) [ZnSe₄ tetrahedron, angles 106 to 114°]. Sn has 4 Se (2 at 2.54 and 2 at 2.55 Å) [SnSe₄ tetrahedron]. Se1, Se2, Se3 and Se4 have 1 Zn at 2.44 to 2.46 Å, 2 Li at 2.54 to 2.60 Å and 1 Sn at 2.54 to 2.55 Å. The shortest Li–Zn distance is 3.99 Å.", "Formation energy: −0.788 eV per atom, from bcc Li (space group Im-3m), hcp Zn (space group P6_3/mmc), grey Sn (space group Fd-3m) and trigonal Se (space group P3_121).", "Magnetism: no moments survive from a start with parallel spins.", "Band gap (AM05): 1.62 eV, direct, at Γ."]}, "run_times": {"this_calculation": ["VASP, AM05 single point, 2 runs (16 atoms): 39 s (12 k-points, spin-polarised, light settings) and 74 s (54 k-points) on 32 vCPUs.", "The learned potential PET-OMat, finite-difference Hessian to precondition DFT's relaxation (16 atoms): 11 s on 4 vCPUs (Intel Xeon).", "VASP, AM05 relaxation (16 atoms, 12 k-points, 3 steps): 2.0 min on 32 vCPUs (AMD EPYC).", "VASP, AM05 single point with band energies (16 atoms, 36 k-points, bands at 96 k-points): 3.9 min on 32 vCPUs (AMD EPYC).", "Together these used 4.2 vCPU-hours."]}}